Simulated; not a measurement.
{"formula": "Na2UPu2Se6", "space_group": "C2/m", "property": "Bader charges", "method": {"name": "r²SCAN+rVV10, with Bader's analysis of the density", "program": "our DFT code", "known_error": "In our tests on over 100 crystals, our DFT code's and VASP's mean charges of an element differed by 0.01 e in the median, and by about 0.3 e at most, in perchlorates, where our DFT code's match a calculation with all the electrons."}, "notes": ["A Bader charge is not an oxidation state: in a salt it's usually smaller, and in an alloy it also counts how the atoms share the space.", "Our own script averages the atoms' charges, and gives any maximum of the density on a bond between two like atoms of a non-metal or metalloid to those atoms.", "The values leave out spin–orbit coupling.", "The remaining notes are on the crystal's structure and ground state.", "A partly filled 5f shell has several states in r²SCAN, and a calculation can end in one that is up to 0.1 eV per atom above the lowest, with another gap and another ranking of the magnetic orders.", "The ground state's moments on uranium and plutonium are the spins alone, without the orbital moments that spin–orbit coupling brings. The real moments on uranium and plutonium, and their order, may be quite different, or they may vanish.", "r²SCAN puts the filled 5f levels of uranium and plutonium too high and the empty ones too low, so the real gap may be much wider than r²SCAN's.", "r²SCAN+rVV10 can choose the wrong magnetic order, or give one to a crystal that really has none."], "caution": "The crystal's structure or ground state is in some doubt; see the notes after the results.", "values": {"mean_charges_e": {"Na": 0.86, "U": 1.98, "Pu": 1.72, "Se": -1.19}, "mean_basin_volumes_Å3": {"Na": 9.7, "U": 20.9, "Pu": 21.5, "Se": 37.7}}, "structure": {"cell": {"a": 7.316, "b": 12.595, "c": 7.171, "beta": 109.82}, "sites": [["Na", "4g", 0, 0.17, 0], ["U", "2c", 0, 0, 0.5], ["Pu", "4h", 0, 0.3358, 0.5], ["Se", "4i", 0.2468, 0, 0.2656], ["Se", "8j", 0.2395, 0.1634, 0.7311]], "relaxed_in": "r²SCAN+rVV10", "starting_structure": "a calculated one from the Alexandria database"}, "ground_state": {"method": "r²SCAN+rVV10", "program": "our DFT code", "energy_above_hull_meV_per_atom": 31, "magnetic_order": "ferromagnetic", "kind_of_order_is_decided_in_this_method": false}, "notes_on_the_results": {"notes": ["The remaining notes are on the crystal's structure and ground state.", "The magnetic order is undecided, since the states that were compared may fill their orbitals differently."]}, "run_times": {"this_property": ["Our DFT code, r²SCAN+rVV10 single point with Bader charges (11 atoms, 150 k-points, spin-polarised): 3.8 min on 16 vCPUs (Intel Xeon)."]}}